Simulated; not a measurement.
{"material": "amorphous SiO₂/largely crystalline HfO₂ with an oxide layer of 50% C and 50% Y", "family": "dipole layers between amorphous silica and largely crystalline hafnia", "design": {"dopant": "Y", "codopant": "C", "share": 50}, "added_cations_1e14_per_cm2": {"C": 3.63, "Y": 3.63}, "method": "Learned potentials made this structure. NEP89 quenched the two films, and PET-MAD relaxed them, and then, with every mass set to 25 u, melted the middle of the stack at 5000 K, held it at 3200 K for 4.5 ps, cooled it to 1400 K in 9 ps and then to 100 K, and relaxed it. r²SCAN at 500 eV (PAW, Γ point, dipole correction) then relaxed it for up to 12 steps, towards 0.12 eV/Å. Atoms tagged 0 stayed where the potentials put them, and those tagged 2 moved as one body. The undoped stacks' and crystalline oxides' values were calculated beforehand in the DFT code, with the same PAW files. A threshold shift is the vacuum step of a blank, which is the same stack with a layer of HfO₂, less this stack's. In trials with C alone, no chain of bonds joined the silica to the hafnia in 12 of 16 cells. The shift of such a cell is that of two separate faces with the oxide between them, and not of a bonded gate stack. About half of the carbon was free CO₂.", "check_against_measurements": "This method missed its check: for six elements, differences between mean shifts were 0.32 V off, where 0.25 was allowed and predicting no change gives 0.44. That supports a large change's direction, and not its size. The other quantities are unchecked. No measured shift was compared for C. Measured with Y alone, in other stacks: −0.14 V for 0.1 nm of its oxide, and −0.22 V for 0.7 nm (Zheng et al., IEEE Transactions on Electron Devices, 2022).", "limits": "There is no silicon channel, gate metal or fixed charge, and the layer was put at the interface by hand. The potentials have no explicit long-range electrostatics. PET-MAD's energies favour large dipoles more than r²SCAN's do, so it probably exaggerates differences between layers. The slab's free faces can set its gap. The melt's height is fixed by an assumed volume for each oxide, which the added thickness mostly repeats.", "note": "This is one small glass. Its step scatters from glass to glass by 0.6 to 1.2 V, depending on the layer, so only the mean of many is a prediction. A state's shares are as the DFT code divides it among the atoms, and another division would give other shares.", "zero_of_the_shifts": "The blank only adds HfO₂ to HfO₂, which should shift nothing, yet its vacuum step lies 0.26 ± 0.05 V from that of the stack with no layer, for an unknown cause. So the zero of these shifts is unsure by about that much, and those from the blank were mostly more negative than the measured ones.", "threshold_shift_of_all_cells_V": {"mean": -0.481, "standard_error": 0.088, "cells": 124, "mean_from_the_stack_with_no_layer": -0.215}, "r2SCAN": {"vacuum_step_hafnia_less_silica_eV": -1.513, "slab_gap_eV": 4.309, "highest_filled_state_shares": {"O": 0.95, "Si": 0.0, "Hf": 0.03, "Y": 0.01, "C": 0.0}, "lowest_empty_state_shares": {"O": 0.4, "Si": 0.0, "Hf": 0.6, "Y": 0.01, "C": 0.0}, "threshold_shift_V": -0.328, "largest_force_left_eV_per_angstrom": 0.473, "dopants": {"C": {"effective_coordination_number": 2.45, "oxygen_bond_angstrom": 1.22, "share_of_its_oxygens_on_Si": 0.1, "share_of_its_oxygens_on_Hf": 0.3}, "Y": {"effective_coordination_number": 4.85, "oxygen_bond_angstrom": 2.236, "share_of_its_oxygens_on_Si": 0.18, "share_of_its_oxygens_on_Hf": 0.59}}, "Si_O_Si_bridges": 46, "oxygens_on_one_Si": 4, "O_O_bonds": 0}, "structure_from_the_learned_potentials": {"cell_angstrom": [10.5, 10.5, 30.0], "elements": "O Si O Si O O Si Si O Si O Si O O O O Si O O O O Si Si O O O Si O O O O O Si O O O O Si O O O O Si O O Si Si Si O O O Si O O Si O O O O O O Si Si O O O O O Si Si Si Si O Hf O O Hf O O O Hf Hf O O O Hf O Hf O Hf O O Hf O O O O Hf O O O O O Hf Hf O O Hf Hf O O Hf Hf O Hf O O Hf O O O O O O O O Hf O Hf O Hf O O O O O O Hf O O O Hf Hf Hf O O O Y C O O Y Y C C O Y O O O O O O O O C", "tags": "0011100001111100010101111001100101010111011010111111001101100000000000111122222221121211112122221211111121212222222221211112222111221212111121111111111111111111111111", "positions_angstrom": [[10.264, 2.8, 5.508], [2.263, 7.018, 7.053], [5.106, 6.101, 12.146], [7.134, 9.466, 11.744], [4.063, 8.151, 10.658], [3.798, 2.827, 8.298], [10.419, 5.594, 7.548], [8.931, 3.667, 6.017], [3.517, 6.931, 6.05], [6.54, 6.468, 11.47], [5.753, 2.146, 9.736], [4.308, 2.896, 9.815], [7.642, 6.048, 12.596], [4.507, 0.082, 10.536], [2.628, 7.058, 8.633], [5.298, 7.05, 7.874], [6.586, 6.3, 8.466], [8.477, 9.704, 12.59], [7.691, 7.498, 8.531], [9.351, 6.604, 10.743], [1.378, 5.684, 6.87], [9.792, 0.182, 12.602], [4.313, 9.437, 11.654], [9.238, 2.526, 10.047], [0.25, 0.064, 11.243], [4.754, 1.205, 6.356], [3.985, 2.627, 6.693], [7.147, 0.074, 10.562], [0.085, 10.364, 13.947], [5.816, 10.239, 8.327], [1.142, 0.468, 6.139], [3.123, 9.589, 12.668], [9.658, 3.0, 8.579], [2.229, 2.058, 13.497], [2.437, 2.69, 6.145], [3.226, 4.194, 12.626], [10.167, 6.987, 8.325], [9.204, 5.864, 12.175], [4.397, 4.438, 10.26], [5.71, 9.51, 12.542], [7.506, 3.908, 5.231], [1.393, 8.365, 10.56], [5.836, 0.524, 9.746], [3.308, 9.922, 7.449], [9.341, 4.289, 12.056], [5.055, 7.336, 6.286], [0.44, 9.539, 9.997], [9.074, 7.498, 9.394], [6.585, 5.749, 10.004], [9.359, 1.753, 12.544], [9.426, 9.019, 9.746], [3.854, 5.245, 11.557], [1.452, 8.335, 6.545], [1.031, 9.946, 8.545], [2.669, 7.466, 10.191], [3.297, 2.242, 10.906], [5.306, 8.948, 6.063], [2.588, 6.134, 11.107], [6.994, 7.983, 11.106], [5.923, 6.235, 5.421], [10.247, 4.506, 8.731], [1.723, 9.815, 7.124], [6.281, 4.722, 5.992], [6.855, 5.044, 7.482], [4.933, 3.802, 6.064], [8.547, 2.899, 7.4], [9.44, 5.187, 6.327], [0.447, 2.175, 7.994], [0.943, 2.064, 6.424], [4.836, 10.209, 7.021], [2.401, 2.846, 12.114], [9.868, 2.884, 11.513], [5.87, 7.043, 15.976], [0.57, 4.22, 18.772], [0.574, 6.382, 24.706], [0.569, 8.824, 24.767], [9.323, 2.436, 24.344], [2.32, 6.431, 22.747], [4.069, 6.381, 24.704], [2.321, 1.184, 22.763], [2.32, 7.677, 24.336], [3.853, 3.86, 19.318], [2.924, 1.207, 15.849], [9.32, 9.156, 22.954], [7.544, 5.714, 20.977], [5.822, 2.436, 24.345], [4.106, 10.382, 21.112], [4.152, 9.063, 19.182], [9.511, 7.957, 19.234], [2.292, 6.595, 20.627], [5.817, 6.435, 22.746], [3.961, 9.376, 17.192], [0.573, 5.018, 23.229], [2.32, 3.902, 22.948], [7.571, 8.824, 24.769], [0.571, 3.58, 24.763], [7.584, 10.453, 21.123], [9.32, 7.68, 24.337], [1.933, 2.932, 19.782], [3.906, 7.727, 20.804], [2.45, 5.343, 18.915], [9.308, 5.206, 19.094], [2.142, 7.872, 18.781], [9.456, 6.544, 20.576], [4.071, 10.27, 23.245], [0.828, 3.008, 17.083], [9.323, 6.432, 22.75], [4.441, 0.832, 17.058], [7.572, 10.272, 23.247], [5.822, 3.906, 22.95], [7.572, 1.138, 24.722], [2.321, 2.434, 24.345], [0.571, 10.27, 23.246], [9.324, 3.902, 22.946], [7.574, 5.018, 23.226], [0.574, 1.137, 24.722], [4.069, 8.822, 24.765], [2.49, 1.231, 20.653], [4.072, 1.136, 24.72], [2.297, 10.456, 19.154], [3.944, 5.2, 21.102], [7.359, 2.393, 20.376], [0.554, 0.239, 21.098], [5.822, 9.16, 22.958], [7.574, 3.581, 24.76], [5.821, 1.188, 22.763], [5.82, 7.678, 24.336], [4.098, 2.703, 17.746], [9.127, 1.196, 20.587], [7.72, 2.361, 17.232], [4.07, 5.018, 23.228], [2.32, 9.157, 22.954], [5.604, 4.914, 19.162], [9.322, 1.183, 22.764], [9.689, 2.666, 19.228], [7.569, 6.384, 24.7], [1.148, 7.004, 14.989], [2.09, 6.561, 17.0], [0.59, 5.256, 20.957], [5.772, 7.855, 19.19], [4.07, 3.579, 24.761], [5.619, 6.449, 20.542], [0.575, 9.16, 19.549], [5.864, 1.06, 20.659], [0.966, 3.077, 11.418], [6.173, 1.21, 16.061], [7.234, 5.365, 16.806], [2.152, 10.492, 14.227], [7.397, 1.426, 16.37], [0.885, 4.865, 14.352], [9.624, 0.084, 18.988], [9.919, 1.436, 17.351], [7.593, 3.999, 18.934], [0.63, 6.081, 14.257], [9.716, 8.634, 16.376], [10.232, 6.508, 13.325], [2.345, 3.408, 15.537], [8.81, 8.025, 16.036], [0.145, 9.258, 16.742], [3.224, 5.216, 16.275], [8.336, 0.746, 15.876], [5.342, 0.3, 18.879], [0.73, 7.875, 21.073], [4.304, 2.4, 20.634], [0.507, 5.633, 17.282], [6.545, 6.214, 16.393]]}, "structure_after_r2SCAN": {"cell_angstrom": [10.5, 10.5, 30.0], "elements": "O Si O Si O O Si Si O Si O Si O O O O Si O O O O Si Si O O O Si O O O O O Si O O O O Si O O O O Si O O Si Si Si O O O Si O O Si O O O O O O Si Si O O O O O Si Si Si Si O Hf O O Hf O O O Hf Hf O O O Hf O Hf O Hf O O Hf O O O O Hf O O O O O Hf Hf O O Hf Hf O O Hf Hf O Hf O O Hf O O O O O O O O Hf O Hf O Hf O O O O O O Hf O O O Hf Hf Hf O O O Y C O O Y Y C C O Y O O O O O O O O C", "tags": "0011100001111100010101111001100101010111011010111111001101100000000000111122222221121211112122221211111121212222222221211112222111221212111121111111111111111111111111", "positions_angstrom": [[10.264, 2.8, 5.508], [2.263, 7.018, 7.053], [4.986, 5.973, 12.183], [7.027, 9.398, 11.789], [3.999, 8.06, 10.741], [3.798, 2.827, 8.298], [10.419, 5.594, 7.548], [8.931, 3.667, 6.017], [3.517, 6.931, 6.05], [6.391, 6.398, 11.466], [5.712, 2.073, 9.794], [4.279, 2.83, 9.809], [7.521, 5.93, 12.546], [4.445, -0.028, 10.532], [2.628, 7.058, 8.633], [5.298, 7.05, 7.874], [6.586, 6.3, 8.466], [8.415, 9.604, 12.567], [7.691, 7.498, 8.531], [9.209, 6.541, 10.648], [1.378, 5.684, 6.87], [9.666, 0.156, 12.598], [4.222, 9.382, 11.707], [9.174, 2.506, 10.016], [0.202, 0.003, 11.297], [4.754, 1.205, 6.356], [3.985, 2.627, 6.693], [7.078, -0.008, 10.6], [-0.156, 10.466, 14.043], [5.816, 10.239, 8.327], [1.142, 0.468, 6.139], [3.012, 9.523, 12.696], [9.658, 3.0, 8.579], [2.213, 1.767, 13.364], [2.437, 2.69, 6.145], [3.101, 4.011, 12.601], [10.167, 6.987, 8.325], [9.068, 5.829, 12.07], [4.34, 4.35, 10.307], [5.616, 9.487, 12.596], [7.506, 3.908, 5.231], [1.341, 8.314, 10.548], [5.78, 0.452, 9.777], [3.308, 9.922, 7.449], [9.33, 4.27, 12.03], [5.055, 7.336, 6.286], [0.425, 9.529, 10.001], [9.066, 7.51, 9.359], [6.476, 5.73, 9.985], [9.198, 1.719, 12.49], [9.413, 9.019, 9.735], [3.73, 5.125, 11.582], [1.452, 8.335, 6.545], [1.031, 9.946, 8.545], [2.62, 7.401, 10.209], [3.207, 2.117, 10.784], [5.306, 8.948, 6.063], [2.493, 6.041, 11.095], [6.845, 7.92, 11.159], [5.923, 6.235, 5.421], [10.247, 4.506, 8.731], [1.723, 9.815, 7.124], [6.281, 4.722, 5.992], [6.855, 5.044, 7.482], [4.933, 3.802, 6.064], [8.547, 2.899, 7.4], [9.44, 5.187, 6.327], [0.447, 2.175, 7.994], [0.943, 2.064, 6.424], [4.836, 10.209, 7.021], [2.335, 2.616, 12.034], [9.786, 2.837, 11.486], [5.355, 7.098, 15.041], [-0.057, 4.287, 18.011], [-0.068, 6.444, 23.972], [-0.073, 8.886, 24.033], [8.681, 2.498, 23.611], [1.678, 6.494, 22.013], [3.427, 6.443, 23.97], [1.679, 1.246, 22.029], [1.678, 7.74, 23.602], [3.275, 3.952, 18.47], [2.178, 1.159, 15.718], [8.678, 9.218, 22.22], [6.914, 5.797, 20.293], [5.181, 2.498, 23.611], [3.478, 10.45, 20.386], [3.479, 9.053, 18.524], [8.81, 8.026, 18.569], [1.664, 6.654, 19.97], [5.175, 6.498, 22.012], [3.267, 9.34, 16.383], [-0.069, 5.081, 22.495], [1.679, 3.964, 22.214], [6.93, 8.886, 24.035], [-0.071, 3.643, 24.03], [6.958, 10.524, 20.384], [8.678, 7.742, 23.604], [1.352, 2.953, 18.936], [3.307, 7.785, 20.16], [1.798, 5.396, 18.346], [8.647, 5.243, 18.316], [1.609, 7.918, 18.16], [8.801, 6.559, 19.838], [3.429, 10.333, 22.511], [0.251, 3.17, 16.313], [8.682, 6.494, 22.016], [3.974, 0.807, 16.433], [6.93, 10.334, 22.514], [5.18, 3.969, 22.216], [6.93, 1.201, 23.988], [1.679, 2.496, 23.611], [-0.071, 10.333, 22.512], [8.683, 3.964, 22.212], [6.932, 5.08, 22.493], [-0.068, 1.199, 23.988], [3.427, 8.884, 24.032], [1.864, 1.303, 19.901], [3.43, 1.198, 23.987], [1.683, 10.467, 18.47], [3.347, 5.232, 20.366], [6.732, 2.415, 19.517], [-0.1, 0.287, 20.348], [5.18, 9.222, 22.224], [6.932, 3.643, 24.026], [5.18, 1.25, 22.029], [5.178, 7.74, 23.602], [3.76, 2.714, 16.974], [8.509, 1.239, 19.768], [7.253, 2.354, 16.367], [3.429, 5.08, 22.494], [1.678, 9.219, 22.22], [5.057, 4.911, 18.47], [8.68, 1.245, 22.03], [9.099, 2.692, 18.416], [6.927, 6.446, 23.966], [1.19, 7.233, 14.518], [1.748, 6.583, 16.507], [-0.059, 5.292, 20.245], [5.03, 7.793, 18.375], [3.428, 3.641, 24.027], [4.999, 6.453, 19.816], [-0.08, 9.2, 18.82], [5.242, 1.129, 19.939], [0.885, 2.941, 11.405], [5.654, 1.149, 15.331], [6.437, 5.247, 15.907], [1.893, 10.035, 14.342], [6.897, 1.359, 15.594], [0.884, 5.078, 13.979], [9.04, 0.143, 18.18], [9.512, 1.434, 16.472], [6.988, 3.962, 18.013], [0.585, 6.266, 13.874], [9.273, 8.378, 15.9], [10.074, 6.665, 13.1], [2.103, 3.317, 15.114], [8.401, 7.827, 15.417], [-0.306, 8.984, 16.338], [2.937, 5.103, 16.128], [7.816, 0.626, 15.151], [4.754, 0.22, 18.189], [0.082, 7.917, 20.338], [3.692, 2.452, 19.789], [0.029, 5.834, 16.629], [5.878, 6.181, 15.486]]}, "run_times": ["melt and quench of 2 cells with the learned potential PET-MAD, 64 runs (166 atoms): 2,106 to 6,745 s each on 4 vCPUs (AMD EPYC, Intel Xeon).", "r²SCAN relaxation, 125 runs (166 atoms): 161 to 999 s each on 16 vCPUs (AMD EPYC, Intel Xeon).", "HSE06 single point, 4 runs (166 atoms): 435 to 1,223 s each on 16 vCPUs (AMD EPYC, Intel Xeon)."]}